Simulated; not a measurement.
{"formula": "Ca8In3", "space_group": "P-1", "property": "surface energy and work function", "of": {"face": "(0 1 0)", "terminations": ["half a plane of Ca, with In at 0.51 Å and 2 Ca at 0.85 Å beneath it as cut", "half a plane of Ca, with Ca2In at 0.80 Å beneath it as cut"]}, "method": {"name": "r²SCAN on a slab", "program": "our DFT code", "known_error": "In our r²SCAN tests on four faces of Fe and Ni, work functions were 0.25 to 1.0 eV too low, and Fe's mean surface energy matched measurement; other magnets' are untested."}, "notes": ["The slab was started in the crystal's magnetic order, and no other was tried at the face.", "The surface stress is rough: in our test on one face of a metal, it went from 0.8 to 1.9 N/m with the mesh and the thickness.", "The cut leaves half of one plane on each side, and a face that ends in a whole plane can have very different values.", "The cut breaks 17.5 Ca–Ca (3.46 to 4.27 Å) and 10.9 Ca–In (3.22 to 3.65 Å) bonds per nm², for the two new faces together.", "The slab's two sides differ, so its energy and stress are their means, and any pair of numbers is in the order of the terminations.", "The slab is bare and stoichiometric. A learned potential (PET-OMat) chose its cut and starting positions, from which r²SCAN relaxed it, with its middle held. A reconstruction may have been missed, and no other thickness was tried."], "caution": "The crystal's structure or ground state is in some doubt; see the notes after the results.", "structure": {"cell": {"a": 9.583, "b": 9.661, "c": 9.727, "alpha": 69.79, "beta": 79.03, "gamma": 60.31}, "sites": [["Ca", "2i", 0.0208, 0.0994, 0.6479], ["Ca", "2i", 0.0454, 0.6219, 0.1103], ["Ca", "2i", 0.1215, 0.652, 0.7004], ["Ca", "2i", 0.2964, 0.0018, 0.1115], ["Ca", "2i", 0.3309, 0.2023, 0.3504], ["Ca", "2i", 0.3329, 0.2083, 0.7039], ["Ca", "2i", 0.3477, 0.731, 0.893], ["Ca", "2i", 0.4004, 0.5615, 0.3287], ["In", "1a", 0, 0, 0], ["In", "1g", 0, 0.5, 0.5], ["In", "2i", 0.3365, 0.34, 0.9736], ["In", "2i", 0.336, 0.8376, 0.5]], "relaxed_in": "r²SCAN", "starting_structure": "a calculated one from the Materials Project", "slab": {"atoms": 88, "thickness_A": 16.0, "surface_cell": {"a": 9.73, "b": 19.17, "gamma": 79.0}}}, "values": {"mean_surface_energy_J_per_m2": 0.7, "work_function_eV": [3.08, 2.84], "mean_tensile_surface_stress_averaged_over_directions_N_per_m": 0.4, "outer_atoms_move_out_from_slab_middle_A": [{"Ca": -0.01}, {"Ca": -0.12}]}, "ground_state": {"method": "r²SCAN", "program": "our DFT code", "energy_above_hull_meV_per_atom": 0, "magnetic_order": "ferromagnetic", "kind_of_order_is_decided_in_this_method": false}, "notes_on_the_results": {"notes": ["Another cut of this face gives 0.68 J/m², as the mean of its two sides.", "Another cut of this face gives 0.73 J/m².", "The remaining notes are on the crystal's structure and ground state.", "An estimate puts this formula's other structure higher. It rests on a stored DFT result in VASP's r²SCAN, shifted by a fit to the scale of our DFT code's r²SCAN. Only the shift depends on a structure that a learned potential relaxed.", "The magnetic order is undecided, since a rougher run with opposed spins, which are slight within the atomic spheres, ended near or below parallel spins and wasn't followed up. DFT often gives a metal weak moments that the real one lacks, so this one's may not be real."]}, "run_times": {"this_property": ["The learned potential PET-OMat, first guess at the structure, which DFT may not use (22 atoms): 7 s on 4 vCPUs (Intel Xeon).", "The learned potential PET-OMat, screening and relaxations of candidate slabs, 3 runs (at most 96 atoms): from 77 s (1 face) to 8.2 min (13 faces) on 16 vCPUs (AMD EPYC), summing to 12 min.", "Our DFT code, r²SCAN relaxation in a fixed cell, 6 runs (spin-polarised, cell with vacuum): from 5.4 min (44 atoms, 16 k-points, 5 steps) to 18 min (88 atoms, 8 k-points, 6 steps) on 16 vCPUs (AMD EPYC), summing to 64 min.", "Our DFT code, r²SCAN relaxation in a fixed cell (88 atoms, 8 k-points, spin-polarised, cell with vacuum, 7 steps): 23 min on 32 vCPUs (AMD EPYC).", "Our DFT code, r²SCAN single point, 11 runs (spin-polarised): from 5.5 min (44 atoms, 36 k-points, cell with vacuum) to 19 min (88 atoms, 18 k-points, cell with vacuum) on 16 vCPUs (AMD EPYC), summing to 1.7 h.", "Our DFT code, r²SCAN single point (88 atoms, 18 k-points, spin-polarised, cell with vacuum): 24 min on 32 vCPUs (AMD EPYC).", "Together these used 73 vCPU-hours.", "These runs were for 7 cuts of its faces together."]}}